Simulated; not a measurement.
{"formula": "BaGd2O4", "space_group": "Fd-3m", "property": "magnetic ordering temperature, exchange couplings and magnons", "method": {"name": "r²SCAN fit to collinear orders' energies, with a classical Monte Carlo", "program": "The DFT code and UppASD 6.0.2", "known_error": "Our tests had too few crystals with such spins to give its error."}, "notes": ["The couplings are from the energies of collinear orders, with the relaxed crystal held. 10 runs were made, in cells of up to 28 atoms. The k-meshes have 25 to 64 points.", "The Curie–Weiss temperature is much rougher than an ordering temperature, and can have the wrong sign where couplings compete.", "A coupling's neighbours are the number of such pairs that an atom of its first site has, on average.", "With the same couplings, quantum spins S would have mean-field and Curie–Weiss temperatures (S + 1)/S times as large as these classical ones.", "The model leaves out the spins' dipolar energy, which matters where they order at a few kelvin.", "The remaining notes are on the crystal's structure and ground state.", "The gap in r²SCAN is typically 20 to 30% too narrow, by our tests.", "r²SCAN can choose the wrong magnetic order, or give one to a crystal that really has none."], "caution": "Some of these results are doubtful; see the notes after them.", "values": {"neel_temperature_K": 0.54, "mean_field_temperature_K": 8.4, "curie_weiss_temperature_K": -24, "model_keeps_the_order": true, "magnon_bandwidth_meV": 1.2, "mean_spins_with_what_they_induce_μB": {"Gd": 7.0}, "chief_couplings": [{"pair": "Gd–Gd", "distance_Å": 3.57, "neighbours": 6, "spins": "67% opposed", "J_meV": -1.05}, {"pair": "Gd–Gd", "distance_Å": 6.18, "neighbours": 12, "spins": "67% opposed", "J_meV": 0.0}, {"pair": "Gd–Gd", "distance_Å": 7.13, "neighbours": 12, "spins": "parallel", "J_meV": 0.0}]}, "structure": {"origin_choice": 2, "cell": {"a": 10.088}, "sites": [["Ba", "8a", 0.125, 0.125, 0.125], ["Gd", "16d", 0.5, 0.5, 0.5], ["O", "32e", 0.2698, 0.2698, 0.2698]], "relaxed_in": "r²SCAN", "starting_structure": "a calculated one from the Open Quantum Materials Database"}, "ground_state": {"method": "r²SCAN", "program": "dft", "energy_above_hull_meV_per_atom": 28, "magnetic_order": "antiferromagnetic"}, "notes_on_the_results": {"notes": ["They are fitted to E = −Σ J e·e over pairs of unit vectors, so a positive J favours parallel spins. There are 4 couplings, out to 7.1 Å, which take in those of longer bonds. The fit misses the energies by 0.00 meV per spin, where those energies span 4.2 meV per spin.", "All of one atom's couplings add up to: Gd +2.16 meV. In such a sum each counts as positive where it favours this order. In the model, parallel spins lie 4.2 meV per spin above this order, with the structure held.", "In the model this order is stable against every small turn, so no spiral, canting or other order lies lower.", "Couplings that oppose this order cancel 49% of those that favour it. The Monte Carlo's figure is sensitive to errors in that share.", "The magnons are from linear spin-wave theory without anisotropy, and a softer mode lies below the long waves, so no speed is given for them.", "The remaining notes are on the crystal's structure and ground state.", "The crystal lies 28 meV per atom above another structure of this formula, one from the Materials Project in space group Pnma."]}, "run_times": {"this_property": ["r²SCAN single point, 8 runs (spin-polarised): from 15 s (14 atoms, 4×4×4 k-mesh) to 45 s (28 atoms, 36 k-points) on 4 vCPUs (AMD EPYC), summing to 3.9 min.", "r²SCAN single point, 2 runs (28 atoms, 25 k-points, spin-polarised): 12 to 17 s each on 16 vCPUs.", "UppASD, classical Heisenberg Monte Carlo temperature scan with the model's ground state and spin waves (4 spins and 60 couplings per cell, supercells of some thousands of spins): 19 s on 16 vCPUs (Intel Xeon).", "Together these used 28 vCPU-minutes."]}}